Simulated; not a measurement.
{"material": "amorphous Si₄₉Na₃₁Ge₁₄Al₆ oxide", "family": "silicate glasses and oxynitrides", "design": {"base": "Si", "second": "Al", "second_percent": 6, "third": "Ge", "third_percent": 14, "fourth": "Na", "fourth_percent": 31, "nitrogen": 0}, "nominal_atomic_percent": {"Al": 2.4, "Ge": 5.59, "Na": 12.38, "O": 60.08, "Si": 19.56}, "method": "One cell of this glass, which learned potentials quenched from the melt and DFT then relaxed. One cell's values scatter about the glass's. Springs kept the hot anions from pairing. So fast a quench leaves more disorder than a real glass has, and the composition may really crystallise or unmix. VASP then calculated the cells in r²SCAN+rVV10 at one k-point, without spin. A cell counts as relaxed if no force is over 0.15 eV/Å. A learned potential proposes how the ions follow a strain or a field, and directions in which it slides are pinned. That can leave one cell's modulus a fifth too high. The moduli are Voigt's averages, an upper bound. Neighbours are counted within 1.32 times the cation's usual distance to its three nearest anions, and their means are over the cations. The mean bond length averages each kind of bond's median. The formation energy is from the elements' crystals and molecules, whose runs had their own cutoff and k-meshes, with no correction. The electrons' responses are plain r²SCAN's. The spectrum is of independent electrons on a finer mesh, with the empty bands raised by HSE06's shift. Tauc's line is fitted where α is 30,000 to 200,000 per cm, and no gap is given where it ends well below the cells' lowest transitions. The index is at 633 nm, from ε∞ in a finite field, with that spectrum's dispersion.", "check_against_measurements": {"summary": "Against measurements on dense films and bulk glasses of oxides and oxynitrides, this method's mean error, and its root-mean-square error in a change, were: density 1% low and 5% (45 cases); Young's modulus 18% low and 21% (29 cases); index 1% high and 3% (34 cases); dielectric constant κ 3% low and 37% (76 cases); Tauc gap 13% low and 23% (31 cases, and 1 with no value). Over amorphous materials of all sorts, they were 1% high and 2% for 50 bond lengths, and 1% high and 13% for 53 coordination numbers. No formation energy or thermal conductivity was compared.", "properties": {"density": {"bar": "met", "least_change_taken_as_resolved": "12%"}, "Young's modulus": {"bar": "missed, with an error in a change of 21% (23% among films), against a bar of 11% and 64% for predicting no change", "least_change_taken_as_resolved": "26%"}, "refractive index": {"bar": "missed, with an error in a change of 4.1% among films, against a bar of 3.5% and 19% for predicting no change", "least_change_taken_as_resolved": "7%"}, "dielectric constant κ": {"bar": "missed, with an error in a change of 37% (45% among films), against a bar of 15% and 90% for predicting no change", "least_change_taken_as_resolved": "57%"}, "Tauc gap": {"bar": "missed, with an error in a change of 23%, against a bar of 9% and 39% for predicting no change", "least_change_taken_as_resolved": "26%"}, "mean bond length": {"bar": "missed, with an error in a change of 2.7% among films, against a bar of 2% and 22% for predicting no change", "least_change_taken_as_resolved": "4%"}, "mean coordination number": {"bar": "missed, with an error in a change of 13% (15% among films), against a bar of 10% and 69% for predicting no change", "least_change_taken_as_resolved": "17%"}}}, "atoms_in_the_cell": {"Al": 2, "Ge": 6, "Na": 12, "O": 61, "Si": 20}, "density_g_per_cm3": 2.592, "youngs_modulus_gpa": 46.393, "mean_coordination": 4.275, "mean_bond_length_angstrom": 1.93, "formation_energy_ev_per_atom": -2.62, "static_dielectric_constant": 5.533, "refractive_index": 1.508, "tauc_gap_ev": 5.519, "bulk_modulus_gpa": 24.231, "shear_modulus_gpa": 19.643, "electronic_dielectric_constant": 2.244, "hse06_gap_between_levels_at_gamma_ev": 4.372, "failures": [], "structure_from_the_learned_potential": {"cubic_cell_side_angstrom": 11.397, "positions_angstrom": {"Al": [[7.576, 1.519, 5.862], [9.999, 4.758, 2.424]], "Ge": [[6.278, 7.592, 7.104], [2.255, 1.643, 8.869], [3.606, 2.335, 4.354], [10.221, 7.268, 2.667], [4.891, 1.924, 7.271], [8.042, 2.719, 0.791]], "Na": [[9.277, 9.701, 7.283], [3.364, 5.128, 8.466], [0.536, 6.123, 11.068], [3.673, 6.17, 5.03], [5.425, 10.064, 10.557], [4.516, 1.855, 0.907], [10.716, 1.493, 5.05], [4.223, 10.74, 2.672], [0.185, 0.012, 2.193], [8.478, 6.932, 5.313], [0.782, 7.317, 7.238], [2.229, 8.484, 3.12]], "O": [[4.307, 4.23, 1.689], [8.343, 0.032, 5.434], [6.951, 8.403, 0.333], [0.847, 2.243, 1.467], [10.779, 1.376, 10.968], [11.131, 10.869, 4.241], [6.606, 2.322, 4.672], [5.073, 8.625, 7.9], [4.469, 3.906, 4.638], [9.601, 1.92, 8.59], [8.408, 10.546, 0.65], [8.971, 2.581, 6.22], [7.906, 7.98, 7.211], [6.05, 8.049, 2.866], [3.5, 7.504, 9.619], [10.528, 4.14, 7.899], [11.34, 8.291, 3.524], [5.894, 0.011, 0.923], [6.451, 3.447, 0.668], [2.499, 9.261, 7.88], [3.131, 6.857, 7.073], [9.571, 10.995, 9.621], [4.166, 1.469, 3.048], [9.349, 5.997, 3.54], [6.564, 4.511, 3.134], [8.04, 1.44, 1.954], [11.077, 8.864, 6.142], [3.677, 1.693, 6.023], [0.142, 9.404, 9.055], [5.681, 7.246, 5.423], [4.013, 9.076, 4.22], [6.099, 6.072, 1.07], [7.418, 10.651, 3.011], [2.208, 10.42, 1.615], [1.042, 5.675, 8.864], [9.166, 3.95, 1.133], [4.478, 8.137, 0.6], [6.443, 1.21, 7.191], [8.188, 1.805, 10.691], [9.435, 8.623, 10.633], [1.845, 8.176, 0.197], [2.333, 10.327, 10.267], [2.028, 1.797, 10.617], [10.969, 3.591, 3.297], [2.984, 5.887, 0.229], [0.026, 10.106, 0.139], [9.079, 9.126, 4.487], [1.343, 0.28, 8.257], [10.92, 6.079, 1.589], [0.267, 3.732, 10.441], [7.857, 4.025, 8.1], [6.012, 6.015, 7.945], [5.172, 3.642, 7.666], [1.615, 3.14, 8.219], [3.354, 6.504, 2.831], [6.521, 9.557, 5.058], [9.079, 8.273, 1.838], [6.765, 4.686, 5.78], [3.969, 1.408, 8.702], [1.854, 2.663, 4.063], [1.777, 4.489, 2.075]], "Si": [[7.328, 11.396, 1.595], [1.048, 3.25, 2.783], [9.21, 3.204, 7.677], [8.472, 8.933, 0.537], [3.559, 8.017, 8.035], [3.243, 7.426, 11.199], [6.492, 4.585, 7.391], [7.875, 10.218, 4.483], [5.456, 8.516, 4.37], [6.115, 3.829, 4.539], [10.481, 9.794, 10.24], [5.88, 7.65, 1.327], [1.66, 9.819, 0.292], [1.587, 10.165, 8.815], [9.494, 1.181, 9.996], [0.63, 2.357, 11.255], [10.749, 9.403, 4.694], [3.11, 5.354, 1.813], [5.885, 4.595, 1.668], [0.483, 4.215, 8.833]]}}, "structure_relaxed_by_dft": {"cubic_cell_side_angstrom": 11.384, "positions_angstrom": {"Al": [[7.581, 1.511, 5.872], [9.986, 4.743, 2.424]], "Ge": [[6.268, 7.592, 7.1], [2.26, 1.648, 8.867], [3.612, 2.317, 4.366], [10.213, 7.252, 2.68], [4.901, 1.908, 7.285], [8.029, 2.706, 0.784]], "Na": [[9.296, 9.683, 7.248], [3.369, 5.122, 8.446], [0.509, 6.141, 11.045], [3.667, 6.158, 5.006], [5.429, 10.018, 10.534], [4.495, 1.841, 0.901], [10.672, 1.504, 4.995], [4.22, 10.726, 2.646], [0.167, 0.02, 2.145], [8.324, 6.883, 5.242], [0.777, 7.318, 7.22], [2.235, 8.504, 3.12]], "O": [[4.291, 4.223, 1.697], [8.349, 0.029, 5.432], [6.944, 8.389, 0.338], [0.844, 2.255, 1.47], [10.751, 1.378, 10.971], [11.097, 10.871, 4.181], [6.597, 2.319, 4.696], [5.064, 8.635, 7.885], [4.464, 3.904, 4.647], [9.598, 1.918, 8.577], [8.406, 10.531, 0.656], [8.969, 2.585, 6.211], [7.9, 7.979, 7.187], [6.038, 8.05, 2.864], [3.494, 7.5, 9.595], [10.534, 4.141, 7.898], [11.343, 8.272, 3.529], [5.882, 11.375, 0.932], [6.436, 3.438, 0.665], [2.494, 9.259, 7.855], [3.133, 6.848, 7.046], [9.551, 10.976, 9.609], [4.193, 1.466, 3.051], [9.328, 5.977, 3.541], [6.561, 4.494, 3.134], [8.024, 1.433, 1.958], [11.121, 8.92, 6.137], [3.676, 1.686, 6.041], [0.136, 9.388, 9.035], [5.678, 7.234, 5.41], [4.005, 9.094, 4.228], [6.089, 6.061, 1.076], [7.424, 10.622, 3.015], [2.202, 10.41, 1.61], [1.054, 5.698, 8.872], [9.161, 3.932, 1.13], [4.468, 8.121, 0.588], [6.462, 1.195, 7.209], [8.158, 1.795, 10.667], [9.425, 8.597, 10.621], [1.835, 8.164, 0.19], [2.325, 10.316, 10.244], [2.018, 1.786, 10.615], [10.952, 3.579, 3.31], [2.97, 5.872, 0.221], [0.022, 10.092, 0.134], [9.083, 9.097, 4.502], [1.329, 0.292, 8.242], [10.912, 6.065, 1.596], [0.267, 3.735, 10.43], [7.86, 4.028, 8.098], [6.007, 6.019, 7.952], [5.177, 3.635, 7.665], [1.645, 3.164, 8.221], [3.36, 6.525, 2.807], [6.523, 9.538, 5.061], [9.073, 8.259, 1.845], [6.766, 4.699, 5.781], [3.979, 1.39, 8.722], [1.86, 2.643, 4.063], [1.768, 4.501, 2.108]], "Si": [[7.319, 11.372, 1.603], [1.049, 3.245, 2.794], [9.216, 3.211, 7.669], [8.466, 8.915, 0.54], [3.551, 8.014, 8.01], [3.23, 7.411, 11.173], [6.491, 4.587, 7.398], [7.88, 10.194, 4.488], [5.443, 8.515, 4.368], [6.11, 3.828, 4.55], [10.465, 9.774, 10.223], [5.864, 7.64, 1.327], [1.658, 9.809, 0.284], [1.576, 10.16, 8.787], [9.477, 1.178, 9.98], [0.622, 2.359, 11.246], [10.756, 9.406, 4.678], [3.098, 5.354, 1.809], [5.87, 4.58, 1.672], [0.5, 4.232, 8.83]]}}, "run_times": ["melt and quench on the learned potential PET-MAD-S 1.6 (with VASP's single points, to correct its pressure), 6 runs (98 to 102 atoms): 3,719 to 7,764 s each on 4 vCPUs (AMD EPYC, Intel Xeon).", "r²SCAN+rVV10 relaxation in VASP, 6 runs (98 to 102 atoms): 538 to 2,276 s each on 16 vCPUs (AMD EPYC, Intel Xeon).", "r²SCAN response to a field in VASP, 4 runs (98 to 102 atoms): 989 to 1,624 s each on 16 vCPUs (AMD EPYC, Intel Xeon).", "r²SCAN+rVV10 force constants in VASP, 4 runs (98 to 102 atoms): 736 to 1,202 s each on 16 vCPUs (AMD EPYC, Intel Xeon).", "r²SCAN+rVV10 elastic constants in VASP, 6 runs (98 to 102 atoms): 1,299 to 2,147 s each on 16 vCPUs (AMD EPYC, Intel Xeon).", "HSE06 levels in VASP, 4 runs (98 to 102 atoms): 195 to 409 s each on 16 vCPUs (AMD EPYC).", "r²SCAN optical spectrum in VASP, 4 runs (98 to 102 atoms): 697 to 1,074 s each on 16 vCPUs (AMD EPYC, Intel Xeon).", "r²SCAN response to a field in VASP (again, by damped steps, as the Born charges had missed their sum rule) (101 atoms): 2,657 s on 16 vCPUs (AMD EPYC)."]}